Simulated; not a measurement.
{"formula": "Ca2CoTaO6", "space_group": "P2_1/m", "property": "refractive index and optical absorption", "method": {"name": "r²SCAN+U by independent particles, moved to HSE06's gap, without excitons, local fields, phonons or spin–orbit coupling", "program": "dft", "known_error": "We have no test on magnets, and in our tests on 54 other crystals with direct gaps over 1.2 eV, it missed the refractive index measured below the gap by 3% on average."}, "notes": ["In a magnet one shift for all transitions is crude, and those within an ion's own shell, which colour many such crystals, are missing.", "The onsets share the error of HSE06's gap. In our tests on 44 magnetic insulators of 3d metals, HSE06 missed the measured gap, mostly an edge of absorption, by 0.7 eV on average, and was usually too wide.", "The remaining notes are on the crystal's structure and ground state.", "In our tests on oxides, the gap in r²SCAN with a U missed measured ones by 0.5 eV on average, and was about as often too wide as too narrow.", "r²SCAN+U can choose the wrong magnetic order, or give one to a crystal that really has none."], "structure": {"cell": {"a": 5.438, "b": 7.618, "c": 5.608, "beta": 90.27}, "sites": [["Ca", "2e", 0.0138, 0.25, 0.4364], ["Ca", "2e", 0.4869, 0.25, 0.9572], ["Co", "2a", 0, 0, 0], ["Ta", "2d", 0.5, 0, 0.5], ["O", "2e", 0.5963, 0.25, 0.5302], ["O", "2e", 0.9188, 0.25, 0.0206], ["O", "4f", 0.2102, 0.0454, 0.6991], ["O", "4f", 0.3027, 0.0491, 0.212]], "relaxed_in": "r²SCAN+U (U = 2.3 eV on Co)", "starting_structure": "a calculated one from the Materials Project"}, "values": {"refractive_index_at_long_wavelengths": 2.18, "electronic_permittivity": 4.75, "refractive_index_at_589_nm": 2.29, "refractive_index_at_589_nm_by_polarisation": {"at 35° from a": 2.19, "at 35° from c": 2.21, "along b": 2.46}, "birefringence_at_long_wavelengths": 0.172, "birefringence_at_589_nm": 0.265, "abbe_number": 12, "onset_of_direct_absorption_at_1_per_μm_eV": 3.12, "onset_above_band_gap_eV": 0.03, "onset_of_direct_absorption_at_10_per_μm_eV": 3.16, "direct_absorption_at_589_nm_per_μm": 0, "efficiency_of_an_ideal_solar_cell_0.5_μm_thick_by_direct_absorption_percent": 3.2}, "ground_state": {"method": "r²SCAN+U", "program": "dft", "energy_above_hull_meV_per_atom": 37, "magnetic_order": "antiferromagnetic", "kind_of_order_is_decided_in_this_method": false}, "notes_on_the_results": {"notes": ["Every transition is moved up by 1.22 eV, which makes the least direct gap 3.12 eV, as in HSE06. The band gap in HSE06 is 3.10 eV, and without phonons nothing is absorbed between the two.", "The transition across r²SCAN+U's least direct gap is weak: its Kane energy 2|p|²/m is 0.25 eV, as a mean over polarisations. Several states lie at each end, and the Kane energy is summed over those at one end. The first transition at that point whose mean Kane energy is 1 eV or more lies 0.56 eV higher. But absorption is strong just above that gap, so the transition across the least direct gap doesn't describe the edge.", "The polarisations' onsets lie close together: their spread, from where one reaches 1 per μm to where all do, is 0.03 eV.", "Up to 10 eV, the mean ε₂, smoothed by 0.1 eV, has peaks of 1.7 at 3.3 eV, 4.6 at 3.8 eV, 2.6 at 5.2 eV and 5.2 at 7.3 eV.", "Sunlight (AM1.5G) offers 1.4 mA/cm² above the band gap of 3.10 eV, of which a film 500 nm thick on a mirror, with no reflection at its front, absorbs 1.3. With only the radiative loss of a perfect absorber with that gap, a film's efficiency would be 3.2%."]}, "run_times": {"this_property": ["HSE06 single point with band energies (40 atoms, 16 k-points, bands at 8 k-points, spin-polarised): 2.7 min on 32 vCPUs (AMD EPYC).", "r²SCAN+U single point with independent-particle optics (40 atoms, 90 k-points, 45-point k-mesh for the optics, 358 bands, k·p interpolation between the k-points, spin-polarised): 2.9 min on 16 vCPUs (AMD EPYC).", "r²SCAN+U single point with independent-particle optics (40 atoms, 90 k-points, 1 k-point for the optics, 134 empty bands, spin-polarised): 85 s on 16 vCPUs (AMD EPYC).", "Together these used 2.6 vCPU-hours."]}}